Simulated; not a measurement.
{"formula": "Ba2InSnS5", "space_group": "Cmc2_1", "property": "orbital make-up of the electronic states", "method": {"name": "r²SCAN+rVV10, with Löwdin's projections of the states", "program": "our DFT code", "known_error": "In our tests on 61 crystals, our DFT code and VASP agreed within 0.05 eV on a centre and 1 point on a share nine times in ten, but another choice of orbitals often changes a share by 10 to 60% of itself, and typically moves a centre by 0.1 eV, or by 0.3 for an early metal's d and 0.7 for a metal's p."}, "notes": ["Our DFT code projects the states on free atoms' orbitals, made orthogonal by Löwdin's method, and our own script averages over energy, so counts and shares are approximate.", "A shell's centre is the mean energy of the middle 80% of its filled states, over all its element's atoms, and its marks are the means around their 10% and 90% points. Its count includes its share of the bonds, so a formally empty shell has one too.", "Energies are from the Fermi level, and states are counted down to −17 eV. A shell may have gaps between its marks, so its centre is a mean and needn't be a level. Weight in a distant band can pull a mark far out, and the centre too.", "Densities of states are of both spins, and are converged to about 5%, except beside narrow peaks and in dips. Those at the Fermi level are averaged over about 0.1 eV, so beside a steep edge they take in its tail.", "The rest of the states lies in shells that aren't named, such as most elements' outer s, or in no orbital, as between the atoms. Most metals' empty p shells aren't projected on, so their neighbours' counts and shares take in part of that weight.", "The empty d shell of Ba is projected on for the shares, and not for the counts.", "The d shell of Ba is wide enough to take in part of the neighbours' states, so its weight at the Fermi level can be too high.", "These states are calculated without spin–orbit coupling, which would split Ba 5p, In 5p and Sn 5p."], "structure": {"cell": {"a": 4.364, "b": 17.847, "c": 12.228}, "sites": [["Ba", "4a", 0, 0.1179, 0], ["Ba", "4a", 0, 0.1283, 0.377], ["In", "4a", 0, 0.2194, 0.6618], ["Sn", "4a", 0, 0.4398, 0.2316], ["S", "4a", 0, 0.0485, 0.6392], ["S", "4a", 0, 0.2928, 0.0317], ["S", "4a", 0, 0.31, 0.311], ["S", "4a", 0, 0.3576, 0.6854], ["S", "4a", 0, 0.4997, 0.4095]], "relaxed_in": "r²SCAN+rVV10", "starting_structure": "a calculated one from the Alexandria database"}, "values": {"filled_shells": {"Ba 5p": {"electrons_per_atom": 6.0, "centre_eV": -13.54, "lower_mark_eV": -14.3, "upper_mark_eV": -12.5}, "In 5s": {"electrons_per_atom": 1.1, "centre_eV": -6.6, "lower_mark_eV": -12.2, "upper_mark_eV": -2.3}, "In 5p": {"electrons_per_atom": 1.5, "centre_eV": null, "lower_mark_eV": null, "upper_mark_eV": -3.3}, "Sn 5s": {"electrons_per_atom": 1.4, "centre_eV": -8.24, "lower_mark_eV": -14.8, "upper_mark_eV": -1.0}, "Sn 5p": {"electrons_per_atom": 2.0, "centre_eV": null, "lower_mark_eV": null, "upper_mark_eV": -2.5}, "S 3p": {"electrons_per_atom": 4.9, "centre_eV": -3.47, "lower_mark_eV": -6.0, "upper_mark_eV": -2.3}}, "states_at_the_fermi_level_per_eV_per_atom": 0.11, "mean_states_per_eV_per_atom_in_ranges_from_the_fermi_level": {"−1.5 to 0 eV": 0.074, "−0.3 to 0 eV": 0.09, "0 to 0.3 eV": 0.16, "0 to 1.5 eV": 0.21}, "shares_at_the_fermi_level_percent": {"S 3p": 35, "In 5s": 25, "Sn 5s": 13, "Ba 5d": 7, "Sn 5p": 7, "In 5p": 3, "the rest": 11}, "states_at_the_fermi_level_per_eV_per_atom_of_its_element": {"Ba 5d": 0.038, "In 5s": 0.25, "In 5p": 0.032, "Sn 5s": 0.13, "Sn 5p": 0.067, "S 3p": 0.072}}, "ground_state": {"method": "r²SCAN+rVV10", "program": "our DFT code", "energy_above_hull_meV_per_atom": 77, "magnetic_order": "none"}, "notes_on_the_results": {"notes": ["Part of In 5p lies far down, among the s bands, which pull its lower mark down to −14.3 eV, and can pull its centre too, which comes out at −7.06 eV, so neither is given as a value.", "Part of Sn 5p lies far down, among the s bands, which pull its lower mark down to −14.3 eV, and can pull its centre too, which comes out at −6.94 eV, so neither is given as a value.", "Within 1.5 eV of the Fermi level the density of states, per eV and atom and averaged over about 0.1 eV, is highest (0.40) at +0.75 eV. It stays above half of that from +0.28 to +1.08 eV. Within 1.5 eV of the Fermi level it is lowest (0.025) at the lower end of that range."]}, "run_times": {"this_property": ["Our DFT code, r²SCAN+rVV10 single point with density of states, 2 runs (18 atoms, 243 k-points, 1,536-point k-mesh for the density of states): 3.0 to 3.5 min each on 16 vCPUs (AMD EPYC).", "Of these, the runs added for the analysis of the shells (methods run: r²SCAN+rVV10) used 55 vCPU-minutes.", "Of these, the runs added for the analysis of the Fermi level (methods run: r²SCAN+rVV10) used 48 vCPU-minutes.", "A calculation may also rest on runs that weren't added for it."]}}